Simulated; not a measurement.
{"formula": "KTcBr5", "space_group": "P-1", "property": "magnetic ground state among collinear orders", "method": {"name": "r²SCAN+rVV10", "program": "dft", "known_error": "On insulators without a U in our tests, it told rightly whether a magnet has a net moment or is an antiferromagnet in 124 of 135, missed measured ordered moments by 0.4 μB on average, and gave an order to 9 of 22 that really have none. Its competing phases and elements may have used any of our builds. Put on one zero, their energies agreed within 0.13 meV per atom in nine of ten, but about one magnetic run in fifty ended in another state."}, "notes": ["The moments are spins alone, and a site's is that within a sphere whose radius is about 0.4 of its atom's shortest bond. That holds only a third to three quarters of a 4d or 5d ion's spin.", "A label such as Tc1 counts that element's sites, in the structure's order.", "Without a U, the gap in r²SCAN+rVV10 of a compound with moments on an open d shell can be several times too narrow."], "caution": "Some of these results are doubtful; see the notes after them.", "values": {"magnetic_order": "antiferromagnetic", "kind_of_order_is_decided_in_this_method": true, "net_moment_μB_per_formula_unit": 0.0, "site_moments_μB": {"Tc1": [2.08, -2.08], "Tc2": [2.11, -2.11], "Br5": [0.06, -0.06], "Br3": [0.07, -0.07], "Br2": [0.07, -0.07], "Br4": [0.06, -0.06]}, "list_of_orders": [{"order": "the ground state's order (spins opposed in none of the Tc1–Tc2 pairs at 4.74 Å, all at 6.75 Å and all of the Tc1–Tc1 pairs at 7.24 Å)", "energy_meV_per_magnetic_atom": -11.2}, {"order": "spins opposed in none of the Tc1–Tc2 pairs at 4.74 Å, all at 6.75 Å and none of the Tc1–Tc1 pairs at 7.24 Å", "energy_meV_per_magnetic_atom": -5.4}, {"order": "spins opposed in none of the Tc1–Tc2 pairs at 4.74 Å, none at 6.75 Å and all of the Tc1–Tc1 pairs at 7.24 Å", "energy_meV_per_magnetic_atom": -4.9}, {"order": "spins opposed in all of the Tc1–Tc2 pairs at 4.74 Å, none at 6.75 Å and all of the Tc1–Tc1 pairs at 7.24 Å", "energy_meV_per_magnetic_atom": -2.9}, {"order": "parallel spins", "energy_meV_per_magnetic_atom": 0}]}, "structure": {"cell": {"a": 6.958, "b": 7.244, "c": 9.367, "alpha": 77.09, "beta": 69.25, "gamma": 72.39}, "sites": [["K", "2i", 0.155, 0.5396, 0.7277], ["Tc", "1a", 0, 0, 0], ["Tc", "1f", 0.5, 0, 0.5], ["Br", "2i", 0.1297, 0.0383, 0.7026], ["Br", "2i", 0.2448, 0.1779, 0.0144], ["Br", "2i", 0.2613, 0.6825, 0.0253], ["Br", "2i", 0.3355, 0.3075, 0.3585], ["Br", "2i", 0.3817, 0.8011, 0.3773]], "relaxed_in": "r²SCAN+rVV10", "starting_structure": "a calculated one from the Alexandria database"}, "ground_state": {"method": "r²SCAN+rVV10", "program": "dft", "energy_above_hull_meV_per_atom": 54}, "notes_on_the_results": {"notes": ["By their coarse meshes of k-points, the list's energies can be several meV off.", "The crystal's relaxation began in space group C2/c with 14 atoms in the primitive cell, and didn't keep that symmetry.", "Spins are parallel out to 4.74 Å, and opposed in all of the Tc1–Tc2 pairs at 6.75 Å and in all of the Tc1–Tc1 pairs at 6.96 Å. The spins form alternating (111) layers, 5.5 Å apart.", "This is the lowest state found from 27 collinear starts. The list's distances and energies, per Tc, are from rougher runs with fewer k-points, on one structure close to the final one. With the two compared states relaxed and with the full k-points, this state lies 11.1 meV per Tc below parallel spins. The list leaves out further states, from +0.7 up.", "Parallel spins gain 400 meV per Tc by a distortion that changes the crystal's symmetry, to which an opposed order led, and the comparison allows for that."]}}